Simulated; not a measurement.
{"formula": "Ta2CuP", "space_group": "P2_1/m", "property": "relaxed structure and formation energy", "method": {"name": "r²SCAN", "program": "dft", "known_error": "On compounds other than oxides and halides in our tests, it missed measured formation enthalpies by 0.06 eV per atom and volumes by 1.6% on average. Its competing phases and elements may have used any of our builds. Put on one zero, their energies agreed within 0.13 meV per atom in nine of ten, but about one magnetic run in fifty ended in another state."}, "notes": ["A learned potential took the relaxation's first steps, and DFT finished it. No distortion of lower symmetry was looked for, except any that an order of spins or orbitals brings, so the crystal may be unstable against one.", "The values with spin–orbit coupling rest on a further run, with no atom moved. All the others leave it out.", "The hull is built from a list of measured and predicted phases of these elements, in the same method. Most of those were relaxed by a learned potential and then loosely by DFT, which in a few left the potential's cell as it was.", "In our tests the cohesive energies of 22 transition metals missed by 0.4 eV per atom on average, and a compound carries its elements' errors in proportion.", "The states at the Fermi level are averaged over about 0.1 eV.", "A label such as Ta1 counts that element's sites, in the structure's order.", "The formation energy is relative to bcc Ta, fcc Cu and black P (measured enthalpies usually start from red P or else from white P, which lies higher).", "Our list of phases has no other structure of this formula, so none was compared."], "structure": {"cell": {"a": 5.02, "b": 3.524, "c": 6.969, "beta": 109.98}, "sites": [["Ta", "2e", 0.1887, 0.25, 0.4278], ["Ta", "2e", 0.1946, 0.25, 0.9207], ["Cu", "2e", 0.6463, 0.25, 0.7842], ["P", "2e", 0.6455, 0.25, 0.2851]], "relaxed_in": "r²SCAN", "before_relaxation": {"source": "a calculated one from the Alexandria database", "space_group": "P2_1/m", "cell": {"a": 5.057, "b": 3.549, "c": 7.011, "beta": 109.95}, "sites": [["Ta", "2e", 0.1885, 0.25, 0.4286], ["Ta", "2e", 0.1942, 0.25, 0.9202], ["Cu", "2e", 0.6473, 0.25, 0.7843], ["P", "2e", 0.647, 0.25, 0.2851]]}}, "values": {"formation_energy_eV_per_atom": -0.533, "energy_above_hull_meV_per_atom": 80, "cohesive_energy_eV_per_atom": 6.33, "band_gap_eV": 0.0, "states_at_fermi_level_per_eV_per_atom": 0.26, "unenhanced_sommerfeld_coefficient_mJ_per_K2_per_mol_of_atoms": 0.62, "density_g_per_cm3": 13.08, "volume_Å3_per_atom": 14.48, "magnetic_order": "none", "formation_energy_with_spin_orbit_eV_per_atom": -0.538, "band_gap_with_spin_orbit_eV": 0.0, "states_at_fermi_level_with_spin_orbit_per_eV_per_atom": 0.22, "dimensions_of_bonding": 3, "is_polar": false, "nearest_neighbours_Å": {"Cu–P": 2.24, "Ta–P": 2.56}, "neighbours": {"Ta1": "4 P (1 at 2.56, 2 at 2.58 and 1 at 2.79 Å), 3 Cu (2 at 2.61 and 1 at 2.75 Å) and 10 Ta at 3.00 to 3.54 Å", "Ta2": "3 P (2 at 2.57 and 1 at 2.77 Å), 4 Cu (1 at 2.59, 2 at 2.62 and 1 at 2.74 Å) and 10 Ta at 3.08 to 3.54 Å", "Cu": "2 P at 2.24 Å (104° apart) and 7 Ta at 2.59 to 2.75 Å", "P": "2 Cu at 2.24 Å (104° apart) and 7 Ta at 2.56 to 2.79 Å"}, "shortest_distances_of_other_pairs_Å": {"Cu–Cu": 3.52}, "lowest_mixture_of_other_formulas": [{"formula": "Ta2P", "space_group": "Pnnm", "share_of_atoms": 0.75, "formation_energy_eV_per_atom": -0.817, "structure_is_from": "the Materials Project"}, {"formula": "Cu", "share_of_atoms": 0.25}], "energy_above_that_mixture_meV_per_atom": 80}, "notes_on_the_results": {"notes": ["Through its 4 P, Ta1 shares edges with 5 Ta, and corners with 14 Ta (Ta–P–Ta 74 to 145°). Through its 3 P, Ta2 shares edges with 3 Ta, and corners with 12 Ta (Ta–P–Ta 74 to 145°). That count leaves out Cu.", "No lower state came from starting with parallel spins.", "It has no gap, as the valence and conduction bands overlap, by at least 0.61 eV.", "With spin–orbit coupling it has no gap, as the valence and conduction bands overlap by at least 0.42 eV. Without it there is none, as they overlap by at least 0.61 eV. The two overlaps come from different k-points, so a change in them needn't all be the coupling's."]}, "run_times": {"relaxation_and_ground_state": ["The learned potential PET-MAD, first guess at the structure, which DFT may not use (8 atoms): 11 s on 4 vCPUs (AMD EPYC).", "r²SCAN single point, 4 runs (8 atoms): from 14 s (270 k-points, light settings) to 25 s (270 k-points, spin-polarised, light settings) on 4 vCPUs (Intel Xeon), summing to 78 s.", "r²SCAN single point (8 atoms, 756 k-points): 15 s on 16 vCPUs (Intel Xeon).", "r²SCAN relaxation, 2 runs (8 atoms): 19 s (324 k-points, 5 steps) and 23 s (756 k-points, 4 steps) on 16 vCPUs (Intel Xeon).", "r²SCAN single point with band energies, 2 runs (8 atoms, 378 k-points): 13 s (bands at 530 k-points) and 32 s (bands at 1,813 k-points) on 16 vCPUs (Intel Xeon).", "r²SCAN single point with band energies, 2 runs (8 atoms, 378 k-points): 21 s (bands at 30 k-points) and 22 s (bands at 58 k-points) on 4 vCPUs (Intel Xeon).", "r²SCAN single point with density of states (8 atoms, 144 k-points, 1,152-point k-mesh for the density of states): 10 s on 16 vCPUs (Intel Xeon).", "r²SCAN+SOC single point with density of states (8 atoms, 144 k-points, 1,152-point k-mesh for the density of states): 47 s on 16 vCPUs (Intel Xeon).", "r²SCAN+SOC single point with band energies (8 atoms, 144 k-points, bands at 16 k-points): 14 s on 16 vCPUs (Intel Xeon).", "Together these used 55 vCPU-minutes."]}}